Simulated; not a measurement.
{"formula": "Mo4GaGeC2", "space_group": "P-6m2", "property": "Bader charges", "method": {"name": "r²SCAN, with Bader's analysis of the density", "program": "our DFT code", "known_error": "In our tests on over 100 crystals, our DFT code's and VASP's mean charges of an element differed by 0.01 e in the median, and by about 0.3 e at most, in perchlorates, where our DFT code's match a calculation with all the electrons."}, "notes": ["Sites are numbered by element in the order of the structure's list, and are given only where an element's atoms differ by 0.05 e or more.", "A Bader charge is not an oxidation state: in a salt it's usually smaller, and in an alloy it also counts how the atoms share the space.", "Our own script averages the atoms' charges, and gives any maximum of the density on a bond between two like atoms of a non-metal or metalloid to those atoms.", "Electrons between the atoms, as in an electride, count as an atom's unless the density has a maximum there."], "structure": {"cell": {"a": 3.103, "c": 12.739}, "sites": [["Mo", "2g", 0, 0, 0.3435], ["Mo", "2h", "1/3", "2/3", 0.1653], ["Ga", "1a", 0, 0, 0], ["Ge", "1d", "1/3", "2/3", 0.5], ["C", "2i", "2/3", "1/3", 0.253]], "relaxed_in": "r²SCAN", "starting_structure": "a calculated one from the Open Quantum Materials Database"}, "values": {"mean_charges_e": {"Mo": 0.93, "Ga": -0.27, "Ge": -0.48, "C": -1.48}, "charges_of_unlike_sites_e": {"Mo1": 0.97, "Mo2": 0.88}, "mean_basin_volumes_Å3": {"Mo": 13.5, "Ga": 16.8, "Ge": 17.0, "C": 9.3}}, "ground_state": {"method": "r²SCAN", "program": "our DFT code", "energy_above_hull_meV_per_atom": 72, "magnetic_order": "none"}, "run_times": {"this_property": ["Our DFT code, r²SCAN single point with Bader charges (8 atoms, 1,024 k-points): 29 s on 4 vCPUs (AMD EPYC)."]}}